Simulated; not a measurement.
{"formula": "Hf2Al3", "space_group": "P4/m", "property": "orbital make-up of the electronic states", "method": {"name": "r²SCAN, with Löwdin's projections of the states", "program": "our DFT code", "known_error": "In our tests on 61 crystals, our DFT code and VASP agreed within 0.05 eV on a centre and 1 point on a share nine times in ten, but another choice of orbitals often changes a share by 10 to 60% of itself, and typically moves a centre by 0.1 eV, or by 0.3 for an early metal's d and 0.7 for a metal's p."}, "notes": ["Our DFT code projects the states on free atoms' orbitals, made orthogonal by Löwdin's method, and our own script averages over energy, so counts and shares are approximate.", "A shell's centre is the mean energy of the middle 80% of its filled states, over all its element's atoms, and its marks are the means around their 10% and 90% points. Its count includes its share of the bonds, so a formally empty shell has one too.", "Energies are from the Fermi level, and states are counted down to −17 eV. A shell may have gaps between its marks, so its centre is a mean and needn't be a level. Weight in a distant band can pull a mark far out, and the centre too.", "Densities of states are of both spins, and are converged to about 5%, except beside narrow peaks and in dips. Those at the Fermi level are averaged over about 0.1 eV, so beside a steep edge they take in its tail.", "The rest of the states lies in shells that aren't named, such as most elements' outer s, or in no orbital, as between the atoms. Most metals' empty p shells aren't projected on, so their neighbours' counts and shares take in part of that weight.", "These states are calculated without spin–orbit coupling, which would split Hf 5d."], "caution": "The crystal's structure or ground state is in some doubt; see the notes after the results.", "values": {"filled_shells": {"Hf 5d": {"electrons_per_atom": 3.3, "centre_eV": -2.06, "lower_mark_eV": -5.2, "upper_mark_eV": -0.4}, "Al 3p": {"electrons_per_atom": 2.2, "centre_eV": -3.23, "lower_mark_eV": -7.0, "upper_mark_eV": -0.9}}, "states_at_the_fermi_level_per_eV_per_atom": 0.47, "mean_states_per_eV_per_atom_in_ranges_from_the_fermi_level": {"−1.5 to 0 eV": 0.57, "−0.3 to 0 eV": 0.46, "0 to 0.3 eV": 0.39, "0 to 1.5 eV": 0.41}, "shares_at_the_fermi_level_percent": {"Hf 5d": 67, "Al 3p": 24, "the rest": 9}, "states_at_the_fermi_level_per_eV_per_atom_of_its_element": {"Hf 5d": 0.79, "Al 3p": 0.19}}, "structure": {"cell": {"a": 6.571, "c": 4.17}, "sites": [["Hf", "4j", 0.1955, 0.3758, 0], ["Al", "1a", 0, 0, 0], ["Al", "1d", 0.5, 0.5, 0.5], ["Al", "4k", 0.1005, 0.6905, 0.5]], "relaxed_in": "r²SCAN", "starting_structure": "a guess, made by putting other elements into a structure that a learned potential had relaxed, and scaling its cell"}, "ground_state": {"method": "r²SCAN", "program": "our DFT code", "energy_above_hull_meV_per_atom": 57, "magnetic_order": "none"}, "notes_on_the_results": {"notes": ["Within 1.5 eV of the Fermi level the density of states, per eV and atom and averaged over about 0.1 eV, is highest (0.67) at −0.90 eV. Within 1.5 eV of the Fermi level it is lowest (0.31) at +0.45 eV.", "The remaining notes are on the crystal's structure and ground state.", "Another structure of this formula, one from the Materials Project in space group Fdd2, lies 37 meV per atom below the crystal."]}, "run_times": {"this_property": ["Our DFT code, r²SCAN single point with density of states (10 atoms, 324 k-points, 1,600-point k-mesh for the density of states): 35 s on 16 vCPUs (Intel Xeon)."]}}